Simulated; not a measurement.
{"formula": "HS2IO8", "space_group": "P2_1/c", "property": "band gap", "method": {"name": "HSE06, without phonons or spin–orbit coupling, but for the values that name the coupling", "program": "dft", "known_error": "In our tests on crystals other than halides to which it gave 4 to 6 eV, HSE06 missed 14 measured band gaps by 0.4 eV on average, nearly always too narrow, and 28 edges of absorption by as much, either way."}, "notes": ["HSE06's band edges were sought on its k-mesh, at points where the ground state's bands lie at or near their edges, and where its own levels pointed to a narrower gap. So a place that symmetry doesn't fix is usually taken from those bands, and is only rough.", "The change that spin–orbit coupling makes to the gap is from HSE06 made self-consistent with it.", "Coordinates of k are in the reciprocal axes of the conventional cell."], "structure": {"cell": {"a": 11.645, "b": 6.234, "c": 9.347, "beta": 106.28}, "sites": [["H", "4e", 0.0908, 0.1802, 0.3169], ["S", "4e", 0.1124, 0.5114, 0.3731], ["S", "4e", 0.3888, 0.0993, 0.3186], ["I", "4e", 0.3344, 0.5848, 0.2559], ["O", "4e", 0.0152, 0.0428, 0.1805], ["O", "4e", 0.1404, 0.229, 0.9007], ["O", "4e", 0.1572, 0.5682, 0.2324], ["O", "4e", 0.1804, 0.6244, 0.5003], ["O", "4e", 0.2982, 0.5624, 0.8266], ["O", "4e", 0.3164, 0.229, 0.703], ["O", "4e", 0.4465, 0.2057, 0.4552], ["O", "4e", 0.469, -0.0044, 0.2398]], "relaxed_in": "r²SCAN+rVV10", "starting_structure": "a calculated one from the Materials Project"}, "values": {"band_gap_eV": 4.34, "gap_type": "indirect", "valence_top_at": "zone-boundary point k = (0.5, 0, 0)", "conduction_bottom_at": "near k = (0.46, 0.46, −0.02)", "least_direct_gap_eV": 4.6, "least_direct_gap_at": "Γ", "band_gap_with_spin_orbit_eV": 4.29, "least_direct_gap_with_spin_orbit_eV": 4.55}, "ground_state": {"method": "r²SCAN+rVV10", "program": "dft", "energy_above_hull_meV_per_atom": 0, "band_gap_eV": 3.31, "band_gap_with_spin_orbit_eV": 3.25, "magnetic_order": "none"}, "run_times": {"this_property": ["HSE06 single point with band energies (48 atoms, 12 k-points, bands at 7 k-points): 45 s on 32 vCPUs (AMD EPYC).", "HSE06 single point with band energies (48 atoms, 9 k-points, bands at 2 k-points): 38 s on 16 vCPUs (AMD EPYC).", "HSE06+SOC single point with band energies (48 atoms, 9 k-points, bands at 2 k-points): 2.4 min on 32 vCPUs (AMD EPYC).", "Together these used 1.8 vCPU-hours."]}}